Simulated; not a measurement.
{"formula": "NaTcF6", "space_group": "R-3", "property": "magnetocrystalline anisotropy and orbital moments", "method": {"name": "r²SCAN with spin–orbit coupling", "program": "dft", "known_error": "Our tests hardly cover such a crystal, and so don't give its error."}, "notes": ["These values belong to the calculated collinear order, which may well not be the real one, and another order would have others.", "With 4d and 5d ions we have set three insulators against measurements, whose sizes are uncertain by a factor of two or three. For SrRu₂O₆ and NaOsO₃ r²SCAN gave the measured easy axis, but a smaller size, by up to about five times, or fifteen with canting left out. For (NH₄)₂ReF₆, with rubidium standing in for its ammonium, it gave about twice the size that a powder's susceptibility suggests, and the other sign.", "The finest k-mesh has 432 points, with a smearing of 0.05 eV.", "The anisotropy is for 0 K, and includes the dipolar energy.", "The remaining notes are on the crystal's structure and ground state.", "r²SCAN can choose the wrong magnetic order, or give one to a crystal that really has none."], "caution": "Some of these results are doubtful; see the notes after them.", "structure": {"cell": {"a": 5.259, "c": 14.827}, "sites": [["Na", "3a", 0, 0, 0], ["Tc", "3b", 0, 0, 0.5], ["F", "18f", 0.0167, 0.2956, 0.5748]], "relaxed_in": "r²SCAN", "starting_structure": "a calculated one from the Alexandria database"}, "values": {"anisotropy_constant_MJ_per_m3": -8.11, "anisotropy_energy_meV_per_magnetic_atom": -6.0, "easy_plane_at_right_angles_to": "c", "direction_is_clear_of_the_known_error": null, "spin_magnetisation_T": 0.2}, "ground_state": {"method": "r²SCAN", "program": "dft", "energy_above_hull_meV_per_atom": 0, "magnetic_order": "ferromagnetic", "kind_of_order_is_decided_in_this_method": false}, "notes_on_the_results": {"notes": ["These values may be far off, even in sign, since it is an insulator whose Tc has 2 of one spin's d orbitals, and none of the other's, over 80% full.", "The anisotropy is from self-consistent runs with spin–orbit coupling, since second variation fails for it. In r²SCAN, without the coupling, the spin moments within atomic spheres are Tc 1.10, F 0.05 μB. Without spin–orbit coupling, and on a rough k-mesh, the gap is about 0.3 eV. With the coupling, the narrowest in the self-consistent runs is 0.31 eV.", "The spins come out lying in the plane at right angles to c. Along c they cost 5.99 meV per magnetic atom more, so K = −8.11 MJ/m³.", "No orbital moments are given, since they come from second variation, which fails for this crystal.", "The anisotropy field 2|K|/M would be 103.5 T, but no field, magnetic hardness or energy product is given as a value where μ₀M is under 0.2 T.", "The remaining notes are on the crystal's structure and ground state.", "The magnetic order is undecided, since the lowest states are too close to rank with confidence.", "The gap depends on the order: in r²SCAN and on the same k-points, another state, with opposed spins and no net moment, has a gap that is 0.08 eV wider.", "Without a U, the gap in r²SCAN of a compound with moments on an open d shell can be several times too narrow."]}, "run_times": {"this_property": ["r²SCAN single point with force-theorem magnetic anisotropy, stopped by an error (8 atoms, 5×5×5 k-mesh, spin-polarised): 15 s on 16 vCPUs (Intel Xeon).", "r²SCAN single point (8 atoms, 5×5×5 k-mesh, spin-polarised): 19 s on 4 vCPUs (Intel Xeon).", "pymatgen, Ewald sums of magnetic dipoles: 1 s on 4 vCPUs (AMD EPYC).", "r²SCAN+SOC single point, 2 runs (8 atoms, 5×5×5 k-mesh): 44 s to 2.3 min each on 4 vCPUs (Intel Xeon).", "r²SCAN+SOC single point, 2 runs (8 atoms, 432 k-points): 44 s to 2.2 min each on 16 vCPUs (Intel Xeon).", "Together these used 64 vCPU-minutes."]}}